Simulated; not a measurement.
{"formula": "InGeTe3", "space_group": "R-3", "property": "electric field gradients and quadrupole couplings", "method": {"name": "r²SCAN+rVV10", "program": "dft", "known_error": "In our tests on 74 crystals, 83 quadrupole couplings of various elements lay typically 10% from the measured ones, and within 25% four times in five, though small ones can be far off."}, "notes": ["The gradients are for atoms at rest. Vzz is the tensor's principal value of largest size. A coupling is the size of eQVzz/h, for the isotope's tabulated quadrupole moment Q (Stone, IAEA, INDC(NDS)-0833, 2021).", "Spin–orbit coupling is left out, which can move the gradients at and beside In and Te. In our tests it moved some heavy elements' by next to nothing, and Bi's in Bi₂Se₃ by over half.", "The remaining notes are on the crystal's structure and ground state.", "Without spin–orbit coupling, a narrow gap in r²SCAN+rVV10 of a compound of Sb, Te, Hg or Tl can be too wide as well as too narrow.", "With spin–orbit coupling a gap in r²SCAN+rVV10 is usually too narrow, so it needn't be nearer the real one than the gap without."], "values": {"sites": {"In": {"Vzz_1e21_V_per_m2": -1.07, "asymmetry": 0.0, "Vzz_axis": "along c", "isotope": "115In", "quadrupole_coupling_size_MHz": 20.0, "highest_NQR_line_MHz": 3.34}, "Ge": {"Vzz_1e21_V_per_m2": -4.74, "asymmetry": 0.0, "isotope": "73Ge", "quadrupole_coupling_size_MHz": 22.5, "highest_NQR_line_MHz": 3.74}, "Te": {"Vzz_1e21_V_per_m2": 37.8, "asymmetry": 0.06}}}, "structure": {"cell": {"a": 7.144, "c": 21.591}, "sites": [["In", "6c", 0, 0, 0.1664], ["Ge", "6c", 0, 0, 0.4442], ["Te", "18f", 0.0012, 0.348, 0.4119]], "relaxed_in": "r²SCAN+rVV10", "starting_structure": "a calculated one from the Open Quantum Materials Database"}, "ground_state": {"method": "r²SCAN+rVV10", "program": "dft", "energy_above_hull_meV_per_atom": 0, "magnetic_order": "none"}, "notes_on_the_results": {"notes": ["By Löwdin's projections, In's p orbital along the axis of Vzz holds 0.61 electrons, and the two across it 0.59 each on average. These counts move charge from anions to cations, so they compare only between sites with like neighbours, and to about 0.03 electron. In our tests an imbalance of under 0.2 electron followed the gradient poorly."]}, "run_times": {"this_property": ["r²SCAN+rVV10 single point with electric field gradients (10 atoms, 128 k-points): 19 s on 4 vCPUs (AMD EPYC).", "r²SCAN+rVV10 single point (10 atoms, 128 k-points): 28 s on 4 vCPUs (AMD EPYC).", "Together these used 3.1 vCPU-minutes."]}}